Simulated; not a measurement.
{"series": "Exchange of hydroxide, oxide or water for Cl⁻, and a proton, to give W(V) with n × chloride, at a net charge of 0", "what_changes": "the number of ligands, n", "about": "These values are gathered from the members' own records, and the series may have further members that aren't given here. A pair of members is compared in the methods that have both. The methods disagree on it if two put it in opposite orders, each by more than any stated margin, and it's otherwise too close to tell if one is within that margin. Signs are counted likewise. A percentage is null where the mean size is within the margin. Agreement between methods doesn't show that they're right.", "quantities": [{"quantity": "log₁₀ K of exchange, with 12 outer waters", "methods_and_checks": ["Single points in def2-TZVPD and SMD water, with any CCSD(T) in a local approximation (DLPNO) and near its basis limit, on B3LYP-D4's structures and vibrations of the lowest forms that a learned potential proposed, at 25 °C. Any CCSD(T) has ωB97M-V's outer waters. All methods share their arrangements, which scatter by about 6 kJ/mol a solute, so small differences between members may be chance. We found too few measured constants of this sort to check it. As a rough guide, this is the check of our binding constants. Against 553 binding constants that were measured, or follow from measured constants, ωB97M-V's values with 12 outer waters were 2.5 powers of ten off on average (50% of their mean size), with a mean error of +1.8."], "members": [{"member": "n = 1", "note": "[WO(OH)₃(H₂O)₂] + Cl⁻ + H⁺ ⇌ [WOCl(OH)₂(H₂O)₂] + H₂O.", "ωB97M-V": 0.4, "PBE0-D3(BJ)": -0.5, "r²SCAN-D4": -1.6}, {"member": "n = 2", "note": "[WOCl(OH)₂(H₂O)₂] + Cl⁻ + H⁺ ⇌ [WOCl₂(OH)(H₂O)₂] + H₂O.", "ωB97M-V": 1.2, "PBE0-D3(BJ)": 1.7, "r²SCAN-D4": 0.3}], "agreement": {"margin": 0.5, "all methods": {"on_each_member's_sign": {"agree": 0, "disagree": 0, "too_close_to_tell": 2}, "on_each_pair's_order": {"agree": 1, "disagree": 0}}, "PBE0-D3(BJ) against ωB97M-V": {"on_each_member's_sign": {"agree": 1, "disagree": 0, "too_close_to_tell": 1}, "on_each_pair's_order": {"agree": 1, "disagree": 0}, "mean_difference": -0.2, "mean_absolute_difference_as_percent_of_the_mean_size": 87.5, "mean_absolute_difference_in_changes_between_members_as_percent_of_their_mean_size": 175.0}, "r²SCAN-D4 against ωB97M-V": {"on_each_member's_sign": {"agree": 0, "disagree": 0, "too_close_to_tell": 2}, "on_each_pair's_order": {"agree": 1, "disagree": 0}, "mean_difference": -1.45, "mean_absolute_difference_as_percent_of_the_mean_size": 181.2, "mean_absolute_difference_in_changes_between_members_as_percent_of_their_mean_size": 137.5}}}, {"quantity": "log₁₀ K of exchange, with no outer waters", "methods_and_checks": ["Single points in def2-TZVPD and SMD water, with any CCSD(T) in a local approximation (DLPNO) and near its basis limit, on B3LYP-D4's structures and vibrations of the lowest forms that a learned potential proposed, at 25 °C. Each species' form was chosen by ωB97M-V, allowing for outer waters, and so needn't be its lowest without them, or in another method. We found too few measured constants of this sort to check it. As a rough guide, this is the check of our binding constants. Against 553 binding constants that were measured, or follow from measured constants, ωB97M-V's values with no outer waters were 9.3 powers of ten off on average (185% of their mean size), with a mean error of +9.3."], "members": [{"member": "n = 1", "note": "[WO(OH)₃(H₂O)₂] + Cl⁻ + H⁺ ⇌ [WOCl(OH)₂(H₂O)₂] + H₂O.", "ωB97M-V": 7.9, "PBE0-D3(BJ)": 11.4, "r²SCAN-D4": 10.1, "LC-ωPBE-D3(BJ)": 11.3}, {"member": "n = 2", "note": "[WOCl(OH)₂(H₂O)₂] + Cl⁻ + H⁺ ⇌ [WOCl₂(OH)(H₂O)₂] + H₂O.", "ωB97M-V": 4.8, "PBE0-D3(BJ)": 8.1, "r²SCAN-D4": 6.6, "LC-ωPBE-D3(BJ)": 8.1}], "agreement": {"margin": 0.5, "all methods": {"on_each_member's_sign": {"agree": 2, "disagree": 0}, "on_each_pair's_order": {"agree": 1, "disagree": 0}}, "PBE0-D3(BJ) against ωB97M-V": {"on_each_member's_sign": {"agree": 2, "disagree": 0}, "on_each_pair's_order": {"agree": 1, "disagree": 0}, "mean_difference": 3.4, "mean_absolute_difference_as_percent_of_the_mean_size": 53.5, "mean_absolute_difference_in_changes_between_members_as_percent_of_their_mean_size": 6.5}, "r²SCAN-D4 against ωB97M-V": {"on_each_member's_sign": {"agree": 2, "disagree": 0}, "on_each_pair's_order": {"agree": 1, "disagree": 0}, "mean_difference": 2.0, "mean_absolute_difference_as_percent_of_the_mean_size": 31.5, "mean_absolute_difference_in_changes_between_members_as_percent_of_their_mean_size": 12.9}, "LC-ωPBE-D3(BJ) against ωB97M-V": {"on_each_member's_sign": {"agree": 2, "disagree": 0}, "on_each_pair's_order": {"agree": 1, "disagree": 0}, "mean_difference": 3.35, "mean_absolute_difference_as_percent_of_the_mean_size": 52.8, "mean_absolute_difference_in_changes_between_members_as_percent_of_their_mean_size": 3.2}}}, {"quantity": "the product's shortest bond from the centre to that ligand, in Å", "methods_and_checks": ["B3LYP-D4 in C-PCM water, with no outer waters. Each species' form was chosen by ωB97M-V, allowing for outer waters, and so needn't be its lowest without them, or in another method."], "members": [{"member": "n = 1", "note": "In [WOCl(OH)₂(H₂O)₂].", "B3LYP-D4": 2.437}, {"member": "n = 2", "note": "In [WOCl₂(OH)(H₂O)₂].", "B3LYP-D4": 2.367}]}]}